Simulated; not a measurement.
{"formula": "KLiMg2Br6", "space_group": "C2/c", "property": "orbital make-up of the electronic states", "method": {"name": "r²SCAN+rVV10, with Löwdin's projections of the states", "program": "our DFT code", "known_error": "In our tests on 61 crystals, our DFT code and VASP agreed within 0.05 eV on a centre and 1 point on a share nine times in ten, but another choice of orbitals often changes a share by 10 to 60% of itself, and typically moves a centre by 0.1 eV, or by 0.3 for an early metal's d and 0.7 for a metal's p."}, "notes": ["Our DFT code projects the states on free atoms' orbitals, made orthogonal by Löwdin's method, and our own script averages over energy, so counts and shares are approximate.", "A shell's centre is the mean energy of the middle 80% of its filled states, over all its element's atoms, and its marks are the means around their 10% and 90% points. Its count includes its share of the bonds, so a formally empty shell has one too.", "Energies are from the valence-band top, and states are counted down to −17 eV. A shell may have gaps between its marks, so its centre is a mean and needn't be a level. Weight in a distant band can pull a mark far out, and the centre too.", "The shares of the highest filled and the lowest empty state are means over any states that are degenerate with them. Those within 0.3 eV can differ, since a flatter band nearby can outweigh that state.", "These states are calculated without spin–orbit coupling, which would split Br 4p.", "The remaining notes are on the crystal's structure and ground state.", "The gap of a halide in r²SCAN+rVV10 is typically 25 to 35% too narrow, by our tests."], "caution": "Some of these results are doubtful; see the notes after them.", "structure": {"cell": {"a": 14.064, "b": 12.503, "c": 7.814, "beta": 111.47}, "sites": [["K", "4e", 0, 0.148, 0.25], ["Li", "4e", 0, 0.8122, 0.25], ["Mg", "8f", 0.1894, 0.4299, 0.2033], ["Br", "8f", 0.127, 0.2603, 0.0402], ["Br", "8f", 0.1207, 0.0622, 0.6628], ["Br", "8f", 0.1285, 0.4182, 0.4742]], "relaxed_in": "r²SCAN+rVV10", "starting_structure": "a calculated one from the Alexandria database"}, "values": {"filled_shells": {"K 3p": {"electrons_per_atom": 6.0, "centre_eV": -11.58, "lower_mark_eV": -11.6, "upper_mark_eV": -11.5}, "Br 4p": {"electrons_per_atom": 5.7, "centre_eV": -1.21, "lower_mark_eV": -2.5, "upper_mark_eV": -0.3}}, "shares_within_0.3_eV_of_the_valence_band_top_percent": {"Br 4p": 98, "the rest": 2}, "shares_within_0.3_eV_of_the_conduction_band_bottom_percent": {"Br 4p": 6, "the rest": 94}, "shares_of_the_highest_filled_state_percent": {"Br 4p": 99, "the rest": 1}, "shares_of_the_lowest_empty_state_percent": {"Br 4p": 4, "the rest": 96}}, "ground_state": {"method": "r²SCAN+rVV10", "program": "our DFT code", "energy_above_hull_meV_per_atom": 94, "magnetic_order": "none"}, "notes_on_the_results": {"notes": ["The highest energy at which K 3p holds most of the states is −11.49 eV, and the next band begins 8.25 eV above that.", "The rest of the states lies in shells that aren't named, such as most elements' outer s, or in no orbital, as between the atoms. At the conduction-band bottom it is so large that the named shells are a poor description. Most metals' empty p shells aren't projected on, so their neighbours' counts and shares take in part of that weight."]}, "run_times": {"this_property": ["Our DFT code, r²SCAN+rVV10 single point with density of states (20 atoms, 36 k-points, 288-point k-mesh for the density of states): 73 s on 16 vCPUs (Intel Xeon)."]}}